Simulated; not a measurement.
{"formula": "Ti2CAs", "space_group": "R3m", "property": "electric field gradients and quadrupole couplings", "method": {"name": "r²SCAN", "program": "dft", "known_error": "In our tests on 74 crystals, 83 quadrupole couplings of various elements lay typically 10% from the measured ones, and within 25% four times in five, though small ones can be far off."}, "notes": ["The gradients are for atoms at rest. Vzz is the tensor's principal value of largest size. A coupling is the size of eQVzz/h, for the isotope's tabulated quadrupole moment Q (Stone, IAEA, INDC(NDS)-0833, 2021). A site's number counts its element's sites in the structure's order."], "caution": "Some of these results are doubtful; see the notes after them.", "structure": {"cell": {"a": 3.162, "c": 18.383}, "sites": [["Ti", "3a", 0, 0, 0], ["Ti", "3a", 0, 0, 0.2089], ["C", "3a", 0, 0, 0.6025], ["As", "3a", 0, 0, 0.7723]], "relaxed_in": "r²SCAN", "starting_structure": "a calculated one from the Alexandria database"}, "values": {"sites": {"Ti1": {"Vzz_1e21_V_per_m2": 0.62, "asymmetry": 0.0, "isotope": "49Ti", "quadrupole_coupling_size_MHz": 3.7, "highest_NQR_line_MHz": 0.793}, "Ti2": {"Vzz_1e21_V_per_m2": 0.73, "asymmetry": 0.0, "isotope": "49Ti", "quadrupole_coupling_size_MHz": 4.33, "highest_NQR_line_MHz": 0.928}, "C": {"Vzz_1e21_V_per_m2": 0.15, "asymmetry": 0.0}, "As": {"Vzz_1e21_V_per_m2": -13.2, "asymmetry": 0.0, "Vzz_axis": "along c", "isotope": "75As", "quadrupole_coupling_size_MHz": 99.5, "highest_NQR_line_MHz": 49.8}}}, "ground_state": {"method": "r²SCAN", "program": "dft", "energy_above_hull_meV_per_atom": 78, "magnetic_order": "none"}, "notes_on_the_results": {"notes": ["By Löwdin's projections, As's p orbital along the axis of Vzz holds 1.37 electrons, and the two across it 1.19 each on average. These counts move charge from anions to cations, so they compare only between sites with like neighbours, and to about 0.03 electron. In our tests an imbalance of under 0.2 electron followed the gradient poorly.", "At Ti1, Ti2 and C, a coarser mesh of k-points may change the gradient by up to a quarter, or by 0.04 × 10²¹ V/m² where it is small.", "The remaining notes are on the crystal's structure and ground state.", "Another structure of this formula, one from Alexandria in space group P6_3/mmc, lies 64 meV per atom below the crystal."]}, "run_times": {"this_property": ["r²SCAN single point with electric field gradients, 2 runs (4 atoms): 15 s (8,788 k-points) and 31 s (19,494 k-points) on 16 vCPUs (Intel Xeon).", "r²SCAN single point (4 atoms, 4,624 k-points): 77 s on 4 vCPUs (Intel Xeon).", "Together these used 17 vCPU-minutes."]}}